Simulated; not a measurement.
{"formula": "GeS", "space_group": "Pnma", "property": "surface energy and band edges", "of": {"face": "(1 0 1)", "termination": "half a plane of Ge, with Ge at 1.02 Å and S at 1.36 Å beneath it as cut"}, "method": {"name": "r²SCAN+rVV10 on a slab, with HSE06 for the band edges that are marked so", "program": "dft", "known_error": "In our tests on ten faces, ionisation energies were on average 0.4 eV off in HSE06 and 0.8 in r²SCAN, and up to 1.1 and 1.7 too low (MgO), and seven faces' affinities 0.3 and 0.4 eV off on average, and up to 0.9 and 1.2; the surface energy is untested."}, "notes": ["Layers, chains or molecules can stay where the learned potential left them, with forces under the limit, so the outer atoms' moves are unsure.", "The cut leaves half of one plane on each side, and a face that ends in a whole plane can have very different values. The measurements needn't be of this ending.", "The cut breaks 4.8 Ge–S (2.44 Å) bonds per nm², for the two new faces together.", "The slab is bare and stoichiometric. A learned potential (PET-OMat) chose its cut and starting positions, from which r²SCAN+rVV10 relaxed it, with its middle held. A reconstruction may have been missed.", "The remaining notes are on the crystal's structure and ground state.", "The gap in r²SCAN+rVV10 is typically 20 to 30% too narrow, by our tests."], "structure": {"cell": {"a": 10.574, "b": 3.604, "c": 4.424}, "sites": [["Ge", "4c", 0.1244, 0.25, 0.1302], ["S", "4c", 0.3476, 0.25, 0.9902]], "relaxed_in": "r²SCAN+rVV10", "starting_structure": "a measured one from the Crystallography Open Database", "slab": {"atoms": 40, "thickness_A": 20.4, "surface_cell": {"a": 3.6, "b": 11.46, "gamma": 90.0}}}, "values": {"surface_energy_J_per_m2": 0.41, "ionisation_energy_eV": 5.13, "electron_affinity_eV": 3.84, "ionisation_energy_hse06_eV": 5.26, "electron_affinity_hse06_eV": 3.57, "gap_at_face_eV": 1.29, "tensile_surface_stress_averaged_over_directions_N_per_m": 0.8, "outer_atoms_move_out_from_slab_middle_A": {"Ge": -0.68}}, "measured": ["The measured ionisation energy is 5.74 eV, with a little GeS₂ on the surface, by x-ray photoemission, on a bulk crystal (Smiles et al., 2021).", "A measured value depends on the face, and on how clean and flat the surface was.", "Measured on GeS (Pnma): electron affinity 4.11 eV (photoemission ionisation energy minus band gap).", "Measured on GeS (orthorhombic (GeS-type, Pnma)): ionisation energy 5.7 eV (photoemission).", "Measured on GeS (orthorhombic layered, Pnma): ionisation energy 5.74 eV (XPS)."], "ground_state": {"method": "r²SCAN+rVV10", "program": "dft", "energy_above_hull_meV_per_atom": 20, "magnetic_order": "none"}, "notes_on_the_results": {"notes": ["Relaxing forms new Ge–S bonds of 2.50 Å in place of severed ones."]}, "run_times": {"this_property": ["The learned potential PET-OMat, first guess at the structure, which DFT may not use (8 atoms): 9 s on 4 vCPUs (Intel Xeon).", "The learned potential PET-OMat, screening and relaxations of candidate slabs, 3 runs (at most 128 atoms): from 60 s (1 face) to 2.6 min (12 faces) on 16 vCPUs (AMD EPYC), summing to 4.8 min.", "r²SCAN+rVV10 relaxation in a fixed cell (8 atoms, 20 k-points, cell with vacuum, 7 steps): 57 s on 4 vCPUs (AMD EPYC).", "r²SCAN+rVV10 relaxation in a fixed cell, 5 runs (cell with vacuum): from 15 s (16 atoms, 20 k-points, 2 steps) to 1.9 min (24 atoms, 10 k-points, 6 steps) on 16 vCPUs, summing to 6.4 min.", "r²SCAN+rVV10 single point, 9 runs: from 7 s (8 atoms, 90 k-points) to 53 s (24 atoms, 12 k-points, cell with vacuum) on 4 vCPUs (AMD EPYC), summing to 3.5 min.", "r²SCAN+rVV10 single point, 3 runs (12 k-points, cell with vacuum): from 26 s (24 atoms) to 36 s (40 atoms) on 16 vCPUs (AMD EPYC), summing to 94 s.", "r²SCAN+rVV10 single point with band energies, 3 runs (cell with vacuum): from 14 s (16 atoms, 30 k-points, bands at 39 k-points) to 84 s (40 atoms, 12 k-points, bands at 21 k-points) on 16 vCPUs, summing to 2.7 min.", "r²SCAN+rVV10 single point with band energies, 2 runs (8 atoms, bands at 1 k-point): 8 s (36 k-points) and 9 s (96 k-points) on 4 vCPUs (AMD EPYC).", "HSE06 single point with band energies (8 atoms, 96 k-points, bands at 3 k-points): 66 s on 16 vCPUs (Intel Xeon).", "HSE06 single point, 3 runs (cell with vacuum): from 16 s (8 atoms, 12 k-points) to 5.5 min (24 atoms, 8 k-points) on 16 vCPUs (AMD EPYC), summing to 11 min.", "Together these used 7.5 vCPU-hours.", "These runs were for 3 cuts of its faces together."]}}